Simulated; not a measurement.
{"formula": "La6N3SeS2", "space_group": "C2/m", "property": "plasma frequency and Fermi velocity", "method": {"name": "r²SCAN", "program": "The DFT code and BoltzTraP2 26.3.1", "known_error": "In our tests on 28 metals, its plasma frequencies missed the measured ones by 13% in the median and were mostly too high, most of all in the magnets Fe and FeSn, at 1.7 and 2.6 times the measured."}, "notes": ["BoltzTraP2 interpolated the bands from 13300 irreducible k-points. The sums over the Fermi surface are at 300 K, without spin–orbit coupling. The plasma frequency is Drude's, unscreened. All electrons are taken to have one mean free path λ, which isn't calculated. Correlations that make electrons heavier are left out."], "structure": {"cell": {"a": 17.581, "b": 3.905, "c": 8.114, "beta": 106.37}, "sites": [["La", "4i", 0.1592, 0, 0.1034], ["La", "4i", 0.1776, 0, 0.5643], ["La", "4i", 0.4911, 0, 0.7777], ["N", "2a", 0, 0, 0], ["N", "4i", 0.3322, 0, 0.6689], ["Se", "2c", 0, 0, 0.5], ["S", "4i", 0.3335, 0, 0.1672]], "relaxed_in": "r²SCAN", "starting_structure": "a calculated one from the Alexandria database"}, "values": {"plasma_frequency_eV": 3.39, "rms_fermi_velocity_1e5_m_per_s": 4.86, "resistivity_times_mean_free_path_1e-16_ohm_m2": 21.9, "lowest_plasma_frequency_eV": 3.05, "highest_plasma_frequency_eV": 3.59, "resistivity_times_mean_free_path_along_best_axis_1e-16_ohm_m2": 20.3, "resistivity_times_mean_free_path_along_worst_axis_1e-16_ohm_m2": 25.9}, "ground_state": {"method": "r²SCAN", "program": "dft", "energy_above_hull_meV_per_atom": 17, "magnetic_order": "none"}, "notes_on_the_results": {"notes": ["The plasma frequency is 3.59 eV at 17° from [101], 3.52 along b and 3.05 at 25° from [10−1], with a root mean square of 3.39. On their own k-mesh, these sums have 0.42 states per eV and atom at the Fermi level.", "The resistivity times λ is 20.3 × 10⁻¹⁶ Ω m² at 17° from [101], 20.4 along b and 25.9 at 24° from [10−1], with a harmonic mean of 21.9."]}, "run_times": {"this_property": ["r²SCAN single point with band energies, 20 runs (12 atoms, 200 k-points): from 17 s (bands at 86 k-points) to 76 s (bands at 1,662 k-points) on 16 vCPUs, summing to 15 min.", "BoltzTraP2, band interpolation and Boltzmann transport, 4 runs (12 atoms, 3 bands): from 3 s (86 irreducible k-points) to 9 s (1,513 irreducible k-points) on 4 vCPUs (Intel Xeon), summing to 18 s.", "BoltzTraP2, band interpolation and Boltzmann transport, 2 runs (12 atoms, 3 bands): 46 s (4,521 irreducible k-points) and 10 min (13,300 irreducible k-points) on 32 vCPUs (Intel Xeon).", "Together these used 10 vCPU-hours."]}}